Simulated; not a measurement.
{"formula": "In2AsP", "space_group": "I-42d", "property": "core-level shift in X-ray photoemission", "of": {"line": "As 3d", "reference": "arsenic, in space group 166"}, "method": {"name": "r²SCAN without spin–orbit coupling, with a core electron taken out of one atom in a supercell of 64 atoms, and the valence electrons relaxed (ΔSCF). Our own script subtracts the reference crystal's result", "program": "VASP 6.6.1, with our DFT code and pydefect 0.10.1 for a charged supercell's images", "known_error": "In our tests on 31 lines of mostly covalent crystals with a gap and no oxygen or halogen, it missed the measured shifts by 0.3 eV on average, usually too high, and by about 0.9 in diamond, AlN and ZnS, while in ionic oxides most shifts were about 1 eV too high."}, "notes": ["The hole leaves the supercell charged. The screening part includes a correction of +0.16 eV for its periodic images, with the electrons' permittivity of 11.0 that our DFT code gives in r²SCAN.", "Counted from the valence band's top, as the known error's measurements of such crystals are too, a shift tells as much of that top as of the atom's charge. Counted from the Fermi level, as most spectra are, the line would lie higher by up to that top's real distance from the conduction band. The top is r²SCAN's, whose error differs between kinds of state, so a small shift between two crystals with unlike tops may be the functional's.", "A positive shift is a higher binding energy than the reference's. The initial-state part is from the level's depth in the ground state, and the screening part is positive where the hole is screened less well than in the reference. Satellites, vibrations and surfaces are left out.", "The level's depth is from the crystal's own cell, and the screening part from two runs of the supercell with the same settings, with the hole and without. There the hole's atom is a species of its own, and the others may have softer PAW files.", "The reference was calculated at its measured structure."], "caution": "Some of these results are doubtful; see the notes after them.", "values": {"binding_energy_from_the_valence_band_top_eV": 40.08, "binding_energy_shift_eV": -1.62, "initial_state_part_eV": -1.83, "screening_part_eV": 0.21, "counted_from": "the valence band's top", "reference_counted_from": "the Fermi level"}, "structure": {"cell": {"a": 5.984, "c": 11.958}, "sites": [["In", "8d", 0.2606, 0.25, 0.125], ["As", "4a", 0, 0, 0], ["P", "4b", 0, 0, 0.5]], "relaxed_in": "r²SCAN+rVV10", "starting_structure": "a calculated one from the Alexandria database"}, "ground_state": {"method": "r²SCAN+rVV10", "program": "our DFT code", "energy_above_hull_meV_per_atom": 2, "magnetic_order": "none"}, "notes_on_the_results": {"notes": ["In the supercell of the reference, arsenic, the hole raises the Fermi level by 0.2 eV, so these energies may all be too low by up to that much.", "The remaining notes are on the crystal's structure and ground state.", "At its size, the gap in r²SCAN+rVV10 is typically 20 to 40% too narrow, by our tests, and can be under half the real one."]}, "run_times": {"this_property": ["Our DFT code, r²SCAN DFPT permittivity and Born charges with their ground state (8 atoms, 147 k-points, further k-points of its own for the field's response): 56 s on 16 vCPUs (AMD EPYC).", "pydefect, image-charge correction: 2 s on 4 vCPUs (AMD EPYC).", "Its runs, timed or not, include those on its reference."]}}